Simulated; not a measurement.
{"property": "capture of carriers at a defect's level", "host": "zinc-blende AlAs", "formula": "AlAs", "space_group": "F-43m", "defect": "Co on a site of Al", "symbol": "Co_Al", "level": "(0/-1)", "series": ["Capture at the levels of Co_Al in zinc-blende AlAs", "Capture at the (0/-1) level of Co_Al in zinc-blende AlAs, alone and with a neighbouring defect", "Capture at the (0/-1) level of defects on a site of Al in zinc-blende AlAs", "Capture at the (0/-1) level of Co on a cation's site, in several hosts"], "method": "Every value is calculated by DFT, and not measured, in our plane-wave PAW DFT code. Each is under its method's name: the screened hybrid HSE06; DD-r²SCAN, which is r²SCAN with a share of 1/ε∞ = 0.121 of unscreened exact exchange; the middle-range hybrid HISS; or plain r²SCAN, whose gap is too narrow. The cell has 216 sites, on r²SCAN's lattice, with a shifted 2×2×2 k-mesh and smooth cutoffs centred on 390 eV (HSE06 and HISS) and 510 eV (DD-r²SCAN and r²SCAN). The defect's runs and the band edges take large frozen cores for As. Each charge's start came from a search of many sites, shapes and spins in r²SCAN and HSE06. HSE06 relaxed those starts. To find two states that a downhill path joins, one charge's structure is then given the other charge and relaxed. Each method relaxed both states at those spins, and followed each along the line through the minima, with closed shells kept unpolarised. Lower electronic states were searched for at both minima's structures, and not at the other points. The points take a looser SCF tolerance than the default, which moved a test's energy by under 0.2 meV. Where the carrier leaves its orbital on the defect, the difference of the two curves is extended as a straight line. Levels have Kumagai and Oba's correction (Phys. Rev. B 89, 195205), and count from that method's own band edges. The ions beyond the cell are added, as a second vibration that a point charge displaces, to the relaxation energies, Huang–Rhys factors, light, barriers and cross-sections. Cross-sections follow Alkauskas, Yan and Van de Walle (Phys. Rev. B 90, 075202), on each method's anharmonic curves. All take HSE06's electron–phonon coupling with the bands within 26 meV of the edge, uncorrected for the cell's charge, and a point charge's Sommerfeld factor at HSE06's harmonic mean mass. That analysis is by our own code. There is no spin–orbit coupling, dispersion term, vibrational entropy or narrowing of the gap by vibrations.", "lab_check": {"result": "This kind missed most of the marks that were set before it was compared with measurements. Only its levels passed. The figures are HSE06's, mostly for Si, Ge and GaN, and no gate oxide or silicon nitride was checked.", "levels": "Passed in HSE06 and DD-r²SCAN, and missed in the other two. 55 of 57 were found, and missed by 0.13 eV on average (10% of the gap), and by up to 0.67. DD-r²SCAN's missed by 0.13, HISS's by 0.18 and r²SCAN's by 0.28. Differences within a host missed by 0.14 eV, which is 90% of their mean size, though those over 0.2 eV had the right sign in 93% of pairs. The only three in oxides (Ga₂O₃ and ZnO) were all about 0.4 eV too shallow (34 to 71% of their depth). HSE06's gaps of GaN and AlN are 8% too narrow, and the other hybrids' 5 to 16% too wide. Oxides' gaps may be further off.", "relaxation_energies": "Missed. 20 were too large by 0.17 eV on average (53% of the measured mean), as an offset and not a factor, and the other hybrids' were larger still. In GaN about 0.07 eV of that comes from how the measured ones are defined. Changes within a host were good to 28%, and those over 0.1 eV had the right sign in 96% of pairs. Ten phonon energies were 37% too low, largely as they leave out the ions beyond the cell.", "light": "Missed. All 16 energies were too low, by 0.45 eV on average (17%; DD-r²SCAN's missed by 12% and HISS's by 11%) and by up to 1.3 in ZnO, though changes over 0.2 eV within a host all had the right sign. Ten widths in GaN were within 11% on average, but their order was unreliable.", "cross_sections": "Missed badly. 30 of 44 got a value. The 16 that release under three times their relaxation energy were off by a median factor of 10, and by up to 10⁵. The other 14 were off by a median factor of about 6,000, and by up to 10¹⁰ or more, nearly all too low, as were all 7 at attractive centres.", "barriers": "Missed. The cross-sections' own had a value for only 11, which missed by 0.02 eV on average, or as much as their size. Of the 16 classical barriers on the curves, 8 were under 0.1 eV, and the rest were 0.12 to 2.3 eV. So a high barrier or a small cross-section here doesn't show that the real capture is slow."}, "known_error": "A random sample, of 69 levels of 25 defects, was repeated in HSE06 in a cell about twice as large, at one k-point. In gaps over 2 eV the levels moved by 0.3% of the gap on average, the relaxation energies by 1.5% of their mean and the barriers by 5% of theirs. In narrower gaps those were 1.3%, 7% and 27%, the last mostly in a few cases. Cross-sections typically moved under twofold, but at worst by over 10⁵ (in Ge). By the later, fuller set of those repeats, about one in nine distances between the minima, and one in seven Huang–Rhys factors, moved by 10% or more. Searching 26 crossings in all coordinates changed their barriers by about 20% of their mean, and lowered 5 by over 0.1 eV. In a small cell, VASP's HSE06 repeated 172 sums of the two relaxation energies to 0.3% of their mean in the wider gaps, and to 0.5% in the narrower. In one more it ended in another electronic state, and was 55% higher. A barrier that rests on an extended curve is rough. Searching 47 defects again, with three times the random moves, found a state that was over 0.1 eV lower at 5 of their 154 stable charges (3%), all in oxides.", "definitions": "Q is the mass-weighted distance along the straight line from the higher charge's minimum (x = 0) to the lower's (x = 1). A charge's relaxation energy is its energy at the other's structure above its own minimum. Its phonon energy is from the cell's curvature along Q about that minimum, and its Huang–Rhys factor counts the phonons in its relaxation. A barrier on the curves is the least classical energy at which the two states meet, with the carrier at its band's edge. Tunnelling or a crossing off the line can make a real activation energy far lower, and a repulsive centre's field adds to it. Marcus's is (released − λ)²/4λ, for the mean relaxation energy λ, where the two are within twofold. A capture is inverted if it releases more than the final charge's relaxation energy. Light's energies are vertical ones, between the level and that band's edge. They're given where they lie in the gap and both charges keep the carrier on the defect, and don't show that it glows. A width is at half height, for a Gaussian. It takes one vibration along the line for all those in the cell, and so is narrower than they would give wherever soft and stiff ones both take part. A cross-section is for direct capture by many phonons alone, into one final structure, and is the coefficient over √(3kT/m), with the density-of-states mass. It leaves out capture through excited or hydrogen-like states, other vibrations, Auger capture and light, so a real one can be far larger. The carrier is taken to be in its band, though many oxides trap holes by themselves. A host's atom between the sites, with an empty site beside it, has sometimes just swung aside by about 1 Å, with its bonds whole. A small v is a vacancy.", "notes_with_values_in_HSE06_unless_they_name_another_method": ["Some of these results are doubtful; see the notes after them."], "band_gap_eV": {"HSE06": 2.08, "DD-r²SCAN": 2.35, "HISS": 2.38, "r²SCAN": 1.81}, "level_above_valence_band_eV": {"HSE06": 0.24, "DD-r²SCAN": 0.36, "HISS": 0.29, "r²SCAN": 0.3}, "distance_between_the_minima_u½Å": {"HSE06": 1.46, "DD-r²SCAN": 1.4, "HISS": 1.55, "r²SCAN": 1.5}, "longest_move_of_an_atom_Å": {"HSE06": 0.07, "DD-r²SCAN": 0.07, "HISS": 0.08, "r²SCAN": 0.05}, "part_of_each_relaxation_energy_from_ions_beyond_the_cell_eV": 0.03, "states": [{"charge": 0, "net_spin_μB": 2, "structure_in_HSE06": "One Co lies on a 4-fold site of Al, with 4 As at 2.42 to 2.46 Å.", "relaxation_is_a_rough_one_from_an_extended_curve_in": "HSE06, HISS and r²SCAN", "relaxation_energy_eV": {"HSE06": 0.09, "DD-r²SCAN": 0.1, "HISS": 0.15, "r²SCAN": 0.08}, "phonon_energy_meV": {"HSE06": 17, "DD-r²SCAN": 20, "HISS": 21, "r²SCAN": 15}, "Huang_Rhys_factor": {"HSE06": 4.3, "DD-r²SCAN": 4.3, "HISS": 6.4, "r²SCAN": 4.4}}, {"charge": -1, "net_spin_μB": 3, "structure_in_HSE06": "One Co lies on a 4-fold site of Al, with 4 As at 2.44 Å.", "relaxation_energy_eV": {"HSE06": 0.12, "DD-r²SCAN": 0.14, "HISS": 0.2, "r²SCAN": 0.11}, "phonon_energy_meV": {"HSE06": 20, "DD-r²SCAN": 22, "HISS": 24, "r²SCAN": 17}, "Huang_Rhys_factor": {"HSE06": 5.5, "DD-r²SCAN": 5.7, "HISS": 7.4, "r²SCAN": 5.2}}], "electron_capture": {"reaction": "Co_Al(0) + e⁻ → Co_Al(-1)", "centre": "neutral", "energy_released_eV": {"HSE06": 1.84, "DD-r²SCAN": 1.99, "HISS": 2.09, "r²SCAN": 1.51}, "barrier_rests_on_an_extended_curve_in": "r²SCAN", "barrier_on_the_curves_eV": {"HSE06": "over 2.5", "DD-r²SCAN": "over 2.5", "HISS": "over 2.5", "r²SCAN": "over 2.5"}, "Marcus's_barrier_eV": {"HSE06": "over 2.5", "DD-r²SCAN": "over 2.5", "HISS": "over 2.5", "r²SCAN": "over 2.5"}, "emitted_light_eV": {"HSE06": 1.72, "DD-r²SCAN": 1.85, "HISS": 1.89, "r²SCAN": 1.4}, "its_width_at_0_K_eV": {"HSE06": 0.14, "DD-r²SCAN": 0.15, "HISS": 0.18, "r²SCAN": 0.13}, "absorbed_light_that_frees_the_carrier_eV": {"DD-r²SCAN": 2.1}, "doubts_on_the_cross_section": "In HSE06 the capture releases over three times its relaxation energy, where one vibration gives far too little, and other routes usually take over.", "direct_multiphonon_cross_section_at_300_K_cm²": {"HSE06": "under 1e-24", "DD-r²SCAN": "under 1e-24", "HISS": "under 1e-24", "r²SCAN": "under 1e-24"}, "in_HSE06": {"coupling_eV_per_u½Å": 0.0019, "coupling_taken_at": "Co_Al(0)", "Sommerfeld_factor_at_300_K": 1.0}}, "hole_capture": {"reaction": "Co_Al(-1) + h⁺ → Co_Al(0)", "centre": "attractive", "energy_released_eV": {"HSE06": 0.24, "DD-r²SCAN": 0.36, "HISS": 0.29, "r²SCAN": 0.3}, "barrier_rests_on_an_extended_curve_in": "HSE06, DD-r²SCAN, HISS and r²SCAN", "barrier_on_the_curves_eV": {"HSE06": 0.08, "DD-r²SCAN": 0.17, "HISS": 0.04, "r²SCAN": "0.1 to 0.3, by where the extension begins"}, "Marcus's_barrier_eV": {"HSE06": 0.04, "DD-r²SCAN": 0.11, "HISS": 0.02, "r²SCAN": 0.1}, "emitted_light_eV": {"DD-r²SCAN": 0.25}, "absorbed_light_that_frees_the_carrier_eV": {"HSE06": 0.37, "DD-r²SCAN": 0.5, "HISS": 0.49, "r²SCAN": 0.4}, "doubts_on_the_cross_section": "A value over 4.5e-14 cm² passes what s-wave scattering allows at 300 K, so it only shows that the capture is very fast.", "direct_multiphonon_cross_section_at_300_K_cm²": {"HSE06": 9.9e-14, "DD-r²SCAN": 1.1e-14, "HISS": 2e-13}, "its_range_among_the_hybrids_in_decades": 1.3, "in_HSE06": {"coupling_eV_per_u½Å": 0.033, "coupling_taken_at": "Co_Al(0)", "Sommerfeld_factor_at_300_K": 8.0, "coefficient_at_300_K_cm³_per_s": 1.2e-06, "cross_section_cm²": {"150 K": 9.5e-14, "450 K": 1.1e-13}, "its_activation_energy_near_300_K_eV": 0.01}}, "agreement_between_methods": {"the_level_lies": {"in the gap's lower half": "HSE06, DD-r²SCAN, HISS and r²SCAN"}, "the_lower_barrier_on_the_curves_is": {"the hole's": "HSE06, DD-r²SCAN and HISS"}, "the_electron's_capture_is": {"inverted": "HSE06, DD-r²SCAN, HISS and r²SCAN"}, "the_hole's_capture_is": {"inverted": "HSE06, DD-r²SCAN, HISS and r²SCAN"}, "range_of_λ_among_the_hybrids_as_percent_of_its_mean": 49}, "atoms_in_HSE06": {"orbital_that_takes_the_carrier": "By Löwdin's projections at x = 0.5 and one k-point, which can make like atoms differ, it has 20% on As4 (mostly p) and 15% on As3 (mostly p), and 19% on the half of the atoms that is furthest from the defect.", "bonds_and_near_distances_that_change_most_Å_from_0_to_-1": ["Al1–As3 2.486 → 2.432", "Al2–As4 2.486 → 2.432", "Al3–As4 2.457 → 2.432", "Al4–As4 2.456 → 2.432", "As1–Co1 2.418 → 2.441", "As2–Co1 2.418 → 2.441"], "columns": "atom | place at x = 0, in Å from the defect's middle | move to x = 1, in Å | moments at x = 0 and 1, in μB | Bader charges likewise", "nearest_atoms": ["Co1 | 0.00 0.00 0.00 | -0.01 0.02 -0.01 | 2.40 2.55 | 0.64 0.69", "As1 | 1.40 -1.37 -1.42 | 0.01 -0.01 0.00 | 0.04 0.05 | -1.81 -1.86", "As2 | -1.42 -1.37 1.39 | 0.01 -0.01 0.01 | 0.04 0.05 | -1.81 -1.86", "As3 | 1.37 1.48 1.37 | 0.03 -0.05 0.03 | -0.08 0.05 | -1.71 -1.86", "As4 | -1.40 1.48 -1.39 | -0.02 -0.04 -0.02 | -0.14 0.05 | -1.66 -1.86", "Al1 | 2.79 0.02 2.79 | 0.03 0.03 0.03 | -0.01 0.01 | 2.05 2.07", "Al2 | -2.81 0.00 -2.81 | -0.02 0.05 -0.02 | -0.01 0.01 | 2.05 2.07", "Al3 | 0.02 2.87 -2.84 | -0.05 -0.02 0.01 | 0.00 0.01 | 2.07 2.07", "Al4 | -2.84 2.87 0.02 | 0.01 -0.02 -0.05 | 0.00 0.01 | 2.07 2.07"]}, "curves_in_HSE06": {"columns": "x | Q in u½Å | the cell's energy in eV above its own minimum, of Co_Al(0) | of Co_Al(-1). Brackets mark a point that the curve leaves out, as one charge's electrons are changing their state there or before it, and a dash one that wasn't obtained.", "points": ["-5.73 | -8.34 | 2.588 | 3.996", "-4.19 | -6.10 | 1.394 | 2.442", "-2.76 | -4.02 | 0.604 | 1.314", "-1.44 | -2.09 | 0.160 | 0.562", "0.00 | 0.00 | 0.000 | 0.096", "0.25 | 0.36 | 0.004 | 0.054", "0.50 | 0.73 | 0.016 | 0.024", "0.75 | 1.09 | 0.035 | 0.006", "1.00 | 1.46 | (0.059) | 0.000", "2.20 | 3.20 | (0.228) | 0.142", "3.46 | 5.04 | – | 0.603", "4.74 | 6.90 | – | 1.401", "6.09 | 8.86 | – | 2.598"]}, "repeats": {"HSE06_in_64_sites_at_one_k_point": "A carrier spread over the cell.", "HSE06_in_512_sites_at_one_k_point": {"note": "A relaxation energy is a rough one, from an extended curve.", "level_above_valence_band_eV": 0.25, "distance_u½Å": 1.53, "relaxation_energies_eV": [0.1, 0.13], "barriers_eV": {"electron": "over 2.5", "hole": 0.07}, "cross_sections_at_300_K_cm²": {"electron": "under 1e-24", "hole": 1e-13}}}, "host_crystal": {"primitive_cell_Å": ["2.8394 -2.8394 0.0000", "-2.8394 0.0000 -2.8393", "2.8394 2.8394 0.0000"], "supercell_matrix": [[-3, -6, -3], [-3, 0, 3], [-3, 0, -3]], "nearest_image_Å": 17, "means_over_directions_in_r²SCAN": {"optical_permittivity": 8.26, "static_permittivity": 10.3, "mean_longitudinal_optical_phonon_meV": 49}, "masses_of_one_band_and_valley_in_HSE06": {"electron": {"density_of_states": 0.35, "harmonic_mean": 0.31}, "hole": {"density_of_states": 0.94, "harmonic_mean": 0.25}}}, "notes_on_the_results": {"notes_with_values_in_HSE06_unless_they_name_another_method": ["In DD-r²SCAN the carrier changes its orbital on the defect between the minima. The curves keep to one orbital, so barriers beyond that change are less sure."]}, "run_times": ["HSE06 relaxation and search for lower electronic states in our DFT code, 3 runs (216 atoms): 45 to 88 s each on one H200.", "HSE06 in our DFT code: both charges' relaxations, the points of both curves, and the searches for lower electronic states, 3 runs (64 to 512 atoms): 104 to 1,717 s each on one H200.", "HSE06 relaxation of the perfect supercell, and band edges in the primitive cell, in our DFT code, 3 runs (64 to 512 atoms): 9 to 21 s each on one H200.", "HSE06 electron–phonon couplings with the band edges in our DFT code, 2 runs (216 to 512 atoms): 480 to 1,402 s each on one H200.", "DD-r²SCAN in our DFT code: both charges' relaxations, the points of both curves, and the searches for lower electronic states (216 atoms): 1,498 s on one H200.", "DD-r²SCAN relaxation of the perfect supercell, and band edges in the primitive cell, in our DFT code (216 atoms): 23 s on one H200.", "HISS in our DFT code: both charges' relaxations, the points of both curves, and the searches for lower electronic states (216 atoms): 735 s on one H200.", "HISS relaxation of the perfect supercell, and band edges in the primitive cell, in our DFT code (216 atoms): 39 s on one H200.", "r²SCAN in our DFT code: both charges' relaxations, the points of both curves, and the searches for lower electronic states (216 atoms): 4,914 s on 32 vCPUs (AMD EPYC).", "r²SCAN relaxation of the perfect supercell, and band edges in the primitive cell, in our DFT code (216 atoms): 119 s on 32 vCPUs (AMD EPYC).", "HSE06 search for the two states' crossing in all coordinates, in our DFT code, 2 runs (216 atoms): 2,875 to 7,049 s each on one H200."]}